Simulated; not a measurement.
{"formula": "Cs2KInBi2", "space_group": "Ibam", "property": "spin–orbit splittings at the band edges", "method": {"name": "r²SCAN with spin–orbit coupling", "program": "dft", "known_error": "In our tests on 11 semiconductors with no atom heavier than tellurium, r²SCAN's split-off energies were typically 5% under the measured ones (in Carrier and Wei, arXiv:cond-mat/0403409), while its gaps are usually too narrow, and its spin splittings have had only one test against measurement (Sakano et al., arXiv:1205.3005)."}, "notes": ["The bands, and so the gap, were made self-consistent with spin–orbit coupling, with no atom moved.", "The crystal has an inversion, which with time reversal keeps every level twofold, so no band's spins are split.", "Coordinates of k are in the reciprocal axes of the conventional cell.", "The remaining notes are on the crystal's structure and ground state.", "The ground state's two gaps alone don't show whether spin–orbit coupling has inverted the bands.", "Without spin–orbit coupling, the gap in r²SCAN+rVV10 of a compound of Pb, Bi or Po can be far wider than the real one, as it is in PbTe and Bi₂Te₃.", "With spin–orbit coupling a gap in r²SCAN+rVV10 is usually too narrow, unless the bands are inverted, so it needn't be nearer the real one than the gap without."], "caution": "Some of these results are doubtful; see the notes after them.", "structure": {"cell": {"a": 8.065, "b": 17.031, "c": 7.708}, "sites": [["Cs", "8j", 0.2529, 0.3309, 0], ["K", "4a", 0, 0, 0.25], ["In", "4b", 0.5, 0, 0.25], ["Bi", "8j", 0.1985, 0.5979, 0]], "relaxed_in": "r²SCAN+rVV10", "starting_structure": "a calculated one from the Alexandria database"}, "values": {"r²SCAN_gap_without_the_coupling_eV": 0.71, "r²SCAN_gap_with_the_coupling_eV": 0.28, "valence_top_at": "zone-boundary point k = (0, 1, 0)", "conduction_bottom_at": "Γ", "valence_spin_splitting_meV": 0, "valence_spin_splitting_coefficient_α_eV_Å": 0, "conduction_spin_splitting_meV": 0, "conduction_spin_splitting_coefficient_α_eV_Å": 0}, "ground_state": {"method": "r²SCAN+rVV10", "program": "dft", "energy_above_hull_meV_per_atom": 0, "magnetic_order": "none"}, "notes_on_the_results": {"notes": ["In so narrow a gap the coupling may have inverted the bands, which this calculation doesn't check.", "Without the coupling, neither edge is a threefold level that lies clear of the other bands, so no split-off energy is given."]}, "run_times": {"this_property": ["r²SCAN single point, 2 runs (12 atoms): 15 s (16 k-points) and 33 s (75 k-points) on 4 vCPUs (Intel Xeon).", "r²SCAN single point with band energies (12 atoms, 48 k-points, bands at 63 k-points): 14 s on 16 vCPUs (AMD EPYC).", "r²SCAN single point with band energies (12 atoms, 48 k-points, bands at 11 k-points): 38 s on 4 vCPUs (Intel Xeon).", "r²SCAN+SOC single point with band energies (12 atoms, 32 k-points, with a search for the band edges over many further k-points): 25 s on 16 vCPUs (AMD EPYC).", "Together these used 16 vCPU-minutes."]}}